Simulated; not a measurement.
{"formula": "Sc6Ir5Pd", "space_group": "Cmmm", "property": "magnetic moments under pressure", "method": {"name": "r²SCAN, from cells of slightly less and more volume with the shape and atoms relaxed, at 0 K", "program": "dft", "known_error": "In our tests of r²SCAN on three strongly magnetic metals, the net moment's fall with pressure was within 12% of the measured one in two of them, but three times too small in YFe₂, and in 29 crystals whose d ln m/d ln V was 1 or more, another meta-GGA found no magnetic order in half, and typically differed by a factor of two in the rest."}, "notes": ["The values leave out spin–orbit coupling."], "caution": "The crystal's structure or ground state is in some doubt; see the notes after the results.", "structure": {"cell": {"a": 4.579, "b": 13.739, "c": 6.394}, "sites": [["Sc", "4k", 0, 0, 0.248], ["Sc", "8n", 0, 0.3321, 0.2498], ["Ir", "2b", 0.5, 0, 0], ["Ir", "4i", 0, 0.1665, 0], ["Ir", "4j", 0, 0.1661, 0.5], ["Pd", "2c", 0.5, 0, 0.5]], "relaxed_in": "r²SCAN", "starting_structure": "a calculated one from the Alexandria database"}, "values": {"log_moment_slope_with_log_volume": null, "hydrostatic_bulk_modulus_GPa": null}, "ground_state": {"method": "r²SCAN", "program": "dft", "energy_above_hull_meV_per_atom": 4, "magnetic_order": "ferromagnetic", "kind_of_order_is_decided_in_this_method": false}, "notes_on_the_results": {"notes": ["Under pressure the cell's shape doesn't follow smoothly, so the numbers that follow may be far off, and don't count as results. With 2% less and more volume (steps of 0.02 in ln V), and the shape and atoms relaxed, in the same magnetic order, the pressure changes by +3.51 and −3.19 GPa, which is a bulk modulus of 168 GPa. Each 1% of volume changes a by 0.38%, b by 0.38% and c by 0.25%. The moments are too weak for a slope, at 0.022 μB per atom. From the squeezed cell to the stretched one, the integral of the spin density's size is 0.000, 0.022 and 0.042 μB per atom.", "The remaining notes are on the crystal's structure and ground state.", "The magnetic order is undecided, since a rougher run with opposed spins, which are slight within the atomic spheres, ended near or below parallel spins and wasn't followed up. DFT often gives a metal weak moments that the real one lacks, so this one's may not be real."]}, "run_times": {"this_property": ["r²SCAN relaxation in a fixed cell, 11 runs (12 atoms, 432 k-points, spin-polarised): from 24 s to 90 s (both of those: 3 steps) on 16 vCPUs, summing to 11 min."]}}